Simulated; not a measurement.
{"formula": "Ba2Ru3O9(OH)", "space_group": "P2_12_12_1", "property": "electric field gradients and quadrupole couplings", "method": {"name": "r²SCAN", "program": "dft", "known_error": "In our tests on 74 crystals, none a known magnet or with a U, 83 quadrupole couplings lay typically 10% from the measured ones, but small ones can be far off, and in four salts with nearly degenerate d orbitals Fe's Mössbauer splittings were mostly 1.6 to 3 times too large."}, "notes": ["The gradients are for atoms at rest. Vzz is the tensor's principal value of largest size. A coupling is the size of eQVzz/h, for the isotope's tabulated quadrupole moment Q (Stone, IAEA, INDC(NDS)-0833, 2021). A site's number counts its element's sites in the structure's order.", "The gradients are those of the magnetic state, whose order, uneven filling of the orbitals or slight distortion can give a site a gradient or an asymmetry that the structure's symmetry forbids. Where it makes a site's atoms differ, the largest is given. An NQR line leaves out the hyperfine field of that order, which would split it.", "Our tests had no ²H. Where water or a CH₃, NH₃ or NH₄ group turns, a measured coupling is an average, and can be far smaller.", "The remaining notes are on the crystal's structure and ground state.", "r²SCAN can choose the wrong magnetic order, or give one to a crystal that really has none."], "caution": "Some of these results are doubtful; see the notes after them.", "values": {"sites": {"Ba1": {"Vzz_1e21_V_per_m2": 4.65, "asymmetry": 0.99, "isotope": "137Ba", "quadrupole_coupling_size_MHz": 26.5, "highest_NQR_line_MHz": 15.3}, "Ba2": {"Vzz_1e21_V_per_m2": -6.0, "asymmetry": 0.72, "isotope": "137Ba", "quadrupole_coupling_size_MHz": 34.2, "highest_NQR_line_MHz": 18.5}, "Ru1": {"Vzz_1e21_V_per_m2": -2.72, "asymmetry": 0.74, "isotope": "101Ru", "quadrupole_coupling_size_MHz": 30.3, "highest_NQR_line_MHz": 8.36}, "Ru2": {"Vzz_1e21_V_per_m2": -5.21, "asymmetry": 0.91, "isotope": "101Ru", "quadrupole_coupling_size_MHz": 57.9, "highest_NQR_line_MHz": 15.5}, "Ru3": {"Vzz_1e21_V_per_m2": -2.74, "asymmetry": 0.79, "isotope": "101Ru", "quadrupole_coupling_size_MHz": 30.5, "highest_NQR_line_MHz": 8.34}, "O1": {"Vzz_1e21_V_per_m2": 7.95, "asymmetry": 0.34, "Vzz_axis": "at 24° to its shortest bond (to Ru)", "isotope": "17O", "quadrupole_coupling_size_MHz": 4.92, "highest_NQR_line_MHz": 1.44}, "O2": {"Vzz_1e21_V_per_m2": 7.88, "asymmetry": 0.3, "Vzz_axis": "at 25° to its shortest bond (to Ru)", "isotope": "17O", "quadrupole_coupling_size_MHz": 4.88, "highest_NQR_line_MHz": 1.44}, "O3": {"Vzz_1e21_V_per_m2": 5.38, "asymmetry": 0.35, "Vzz_axis": "towards a neighbouring Ru", "isotope": "17O", "quadrupole_coupling_size_MHz": 3.33, "highest_NQR_line_MHz": 0.977}, "O4": {"Vzz_1e21_V_per_m2": 11.3, "asymmetry": 0.63, "Vzz_axis": "at 15° to the line to its nearest atom, an H", "isotope": "17O", "quadrupole_coupling_size_MHz": 7.01, "highest_NQR_line_MHz": 1.97}, "O5": {"Vzz_1e21_V_per_m2": -5.44, "asymmetry": 0.57, "Vzz_axis": "at 87° to its shortest bond (to Ru)", "isotope": "17O", "quadrupole_coupling_size_MHz": 3.37, "highest_NQR_line_MHz": 0.957}, "O6": {"Vzz_1e21_V_per_m2": -7.27, "asymmetry": 0.69, "Vzz_axis": "at 90° to its shortest bond (to Ru)", "isotope": "17O", "quadrupole_coupling_size_MHz": 4.5, "highest_NQR_line_MHz": 1.25}, "O7": {"Vzz_1e21_V_per_m2": -4.36, "asymmetry": 0.97, "isotope": "17O", "quadrupole_coupling_size_MHz": 2.7, "highest_NQR_line_MHz": 0.717}, "O8": {"Vzz_1e21_V_per_m2": -6.18, "asymmetry": 0.48, "Vzz_axis": "at 89° to its shortest bond (to Ru)", "isotope": "17O", "quadrupole_coupling_size_MHz": 3.82, "highest_NQR_line_MHz": 1.1}, "O9": {"Vzz_1e21_V_per_m2": 7.08, "asymmetry": 0.39, "Vzz_axis": "along a", "isotope": "17O", "quadrupole_coupling_size_MHz": 4.38, "highest_NQR_line_MHz": 1.28}, "O10": {"Vzz_1e21_V_per_m2": 7.5, "asymmetry": 0.24, "Vzz_axis": "along a", "isotope": "17O", "quadrupole_coupling_size_MHz": 4.64, "highest_NQR_line_MHz": 1.38}, "H": {"Vzz_1e21_V_per_m2": 4.21, "asymmetry": 0.05, "isotope": "2H", "quadrupole_coupling_size_MHz": 0.291, "highest_NQR_line_MHz": 0.222}}}, "structure": {"cell": {"a": 7.066, "b": 9.896, "c": 12.26}, "sites": [["Ba", "4a", 0.2222, 0.1298, 0.3885], ["Ba", "4a", 0.2276, 0.667, 0.6032], ["Ru", "4a", 0.0643, 0.0108, 0.6501], ["Ru", "4a", 0.0726, 0.4946, 0.3373], ["Ru", "4a", 0.246, 0.2594, 0.7471], ["O", "4a", 0.0075, 0.353, 0.7697], ["O", "4a", 0.0022, 0.8246, 0.2278], ["O", "4a", 0.0324, 0.9433, 0.5139], ["O", "4a", 0.0389, 0.4408, 0.4947], ["O", "4a", 0.131, 0.0998, 0.7999], ["O", "4a", 0.1317, 0.5703, 0.1933], ["O", "4a", 0.1646, 0.189, 0.607], ["O", "4a", 0.1671, 0.6704, 0.3866], ["O", "4a", 0.1783, 0.0644, 0.1596], ["O", "4a", 0.1823, 0.593, 0.841], ["H", "4a", 0.1384, 0.3809, 0.5195]], "relaxed_in": "r²SCAN", "starting_structure": "a calculated one from the Materials Project"}, "ground_state": {"method": "r²SCAN", "program": "dft", "energy_above_hull_meV_per_atom": 0, "magnetic_order": "ferrimagnetic"}, "notes_on_the_results": {"notes": ["By Löwdin's projections, O1's p orbital along the axis of Vzz holds 1.50 electrons, and the two across it 1.69 each on average; O2's p orbital along the axis of Vzz holds 1.50 electrons, and the two across it 1.69 each on average; O4's p orbital along the axis of Vzz holds 1.48 electrons, and the two across it 1.75 each on average. These counts move charge from anions to cations, so they compare only between sites with like neighbours, and to about 0.03 electron. In our tests such counts followed large changes of a gradient, but not always those of about 10%.", "Where the asymmetry is near 1, Vzz's sign and axis say little.", "The remaining notes are on the crystal's structure and ground state.", "Without a U, the gap in r²SCAN of a compound with moments on an open d shell can be several times too narrow.", "The ground state leaves out spin–orbit coupling, which is strong on Ru, and can change or remove the moments, and with them the order and any gap."]}, "run_times": {"this_property": ["r²SCAN single point with electric field gradients (64 atoms, 54 k-points, spin-polarised): 3.7 min on 16 vCPUs (AMD EPYC).", "r²SCAN single point (64 atoms, 54 k-points, spin-polarised): 4.9 min on 16 vCPUs (AMD EPYC).", "Together these used 2.3 vCPU-hours."]}}